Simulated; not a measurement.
{"formula": "C14H15N3S", "space_group": "P-1", "property": "effective masses", "method": {"name": "r²SCAN+rVV10 without spin–orbit coupling or phonons, as the bare bands' conductivity masses, averaged over each edge's carriers at 300 K", "program": "The DFT code and BoltzTraP2 26.3.1"}, "notes": ["A carrier's mass is the harmonic mean over directions.", "The distance to the next band is the least at one k-point, among the states within 0.1 eV of the edge.", "Values are capped at 50 mₑ. A heavier mass is only rough, and the interpolation's noise can make it far too light.", "Coordinates of k are in the reciprocal axes of the conventional cell.", "The remaining notes are on the crystal's structure and ground state.", "In a crystal of molecules, the gap in r²SCAN+rVV10 was typically 35 to 45% narrower than by G₀W₀ in our tests."], "caution": "Some of these results are doubtful; see the notes after them.", "values": {"electron_mass_mₑ": 2.0, "electron_masses_by_direction_mₑ": {"at 18° from the normal to the ac plane": 1.3, "at 12° from [1−11]": 1.8, "at 11° from [10−1]": 5.0}, "electron_density_of_states_mass_mₑ": 2.1, "effective_density_of_conduction_states_at_300_K_per_cm3": 7.5e+19, "conduction_bottom_at": "zone-boundary point k = (0, 0.5, 0)", "distance_to_the_next_conduction_band_eV": 0.25, "hole_mass_mₑ": 9.4, "hole_masses_by_direction_mₑ": {"at 14° from [01−1]": 3.8, "at 22° from the normal to the ac plane": 23, "at 8° from a": "over 50"}, "hole_density_of_states_mass_mₑ": 11, "effective_density_of_valence_states_at_300_K_per_cm3": 9.2e+20, "valence_top_at": "near k = (−0.26, 0.32, 0.43)", "distance_to_the_next_valence_band_eV": 0.01}, "structure": {"cell": {"a": 8.583, "b": 8.918, "c": 9.324, "alpha": 103.37, "beta": 95.38, "gamma": 112.37}, "sites": [["C", "2i", 0.0148, 0.1664, 0.3117], ["C", "2i", 0.0289, 0.4631, 0.7844], ["C", "2i", 0.0545, 0.3194, 0.78], ["C", "2i", 0.1156, 0.7714, 0.9016], ["C", "2i", 0.1345, 0.6186, 0.8939], ["C", "2i", 0.1848, 0.3239, 0.8871], ["C", "2i", 0.2259, 0.921, 0.0059], ["C", "2i", 0.2706, 0.6246, 0.9991], ["C", "2i", 0.2898, 0.4729, 0.9946], ["C", "2i", 0.3639, 0.9267, 0.104], ["C", "2i", 0.3858, 0.7815, 0.1007], ["C", "2i", 0.383, 0.6192, 0.6445], ["C", "2i", 0.4615, 0.3029, 0.4165], ["C", "2i", 0.4871, 0.2651, 0.5623], ["H", "2i", 0.0249, 0.7977, 0.307], ["H", "2i", 0.0708, 0.5411, 0.299], ["H", "2i", 0.1459, 0.298, 0.1825], ["H", "2i", 0.1665, 0.1294, 0.4698], ["H", "2i", 0.203, 0.2089, 0.8811], ["H", "2i", 0.2062, 0.0351, 0.0113], ["H", "2i", 0.291, 0.5005, 0.5637], ["H", "2i", 0.3166, 0.7034, 0.6621], ["H", "2i", 0.3918, 0.4776, 0.0763], ["H", "2i", 0.3826, 0.6543, 0.3737], ["H", "2i", 0.3956, 0.2828, 0.631], ["H", "2i", 0.4156, 0.5963, 0.7507], ["H", "2i", 0.4707, 0.1335, 0.5427], ["H", "2i", 0.4545, 1.0466, 0.1809], ["H", "2i", 0.4947, 0.7872, 0.1741], ["N", "2i", 0.0245, 0.2342, 0.1964], ["N", "2i", 0.1687, 0.188, 0.3872], ["N", "2i", 0.3147, 0.2678, 0.3368], ["S", "2i", 0.1684, 0.9344, 0.6331]], "relaxed_in": "r²SCAN+rVV10", "starting_structure": "a measured one from the Crystallography Open Database"}, "ground_state": {"method": "r²SCAN+rVV10", "program": "dft", "energy_above_hull_meV_per_atom": 185, "magnetic_order": "none"}, "notes_on_the_results": {"notes": ["Holes, whose edge lies at a point near k = (−0.26, 0.32, 0.43): 3.82 mₑ at 14° from [01−1], 23.3 at 22° from the normal to the ac plane and 67 at 8° from a, with a harmonic mean of 9.39. Their density-of-states mass, with all bands and valleys, is 11.1 mₑ. At the edge's own wavevector, the next band lies 0.22 eV lower. Among the states within 0.1 eV of the edge, that vertical distance falls to about 0.01 eV.", "HSE06 puts the valence top at zone-boundary point k = (0, 0, 0.5), so the holes' masses may differ from these.", "The remaining notes are on the crystal's structure and ground state.", "Its volume ends 7% smaller than in the measured structure from which it began. The calculation leaves out thermal and zero-point expansion."], "on_the_method": {"known_error": "We have no test on crystals of molecules or on bands as narrow as its holes', whose masses depend strongly on the functional, and whose real carriers often hop as small polarons."}}, "run_times": {"this_property": ["r²SCAN+rVV10 single point with band energies, 6 runs (66 atoms, 18 k-points): from 7 s (bands at 1 k-point) to 50 s (bands at 303 k-points) on 16 vCPUs (AMD EPYC), summing to 3.3 min.", "BoltzTraP2, band interpolation and Boltzmann transport (66 atoms, 8 bands, 577 irreducible k-points): 6 s on 4 vCPUs (AMD EPYC).", "Together these used 53 vCPU-minutes."]}}